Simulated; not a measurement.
{"formula": "Gd2MoO6", "space_group": "I-42m", "property": "band gap", "method": {"name": "HSE06, without phonons or spin–orbit coupling", "program": "dft", "known_error": "In our tests on 35 oxides of early transition metals to which it gave over 4 eV, HSE06's gap was always wider than the measured one, mostly an edge of absorption, by 1.0 eV on average."}, "notes": ["HSE06's band edges were sought on its k-mesh, at points where the ground state's bands lie at or near their edges, and where its own levels pointed to a narrower gap. So a place that symmetry doesn't fix is usually taken from those bands, and is only rough.", "HSE06 with spin–orbit coupling isn't set up here for magnets.", "Coordinates of k are in the reciprocal axes of the conventional cell.", "The remaining notes are on the crystal's structure and ground state.", "r²SCAN can choose the wrong magnetic order, or give one to a crystal that really has none."], "structure": {"cell": {"a": 4.127, "c": 15.593}, "sites": [["Gd", "4e", 0, 0, 0.317], ["Mo", "2a", 0, 0, 0], ["O", "4d", 0, 0.5, 0.25], ["O", "8i", 0.2393, 0.2393, 0.0692]], "relaxed_in": "r²SCAN", "starting_structure": "a calculated one from the Alexandria database"}, "values": {"band_gap_eV": 4.94, "gap_type": "indirect", "valence_top_at": "near k = (0.23, 0.23, 0)", "conduction_bottom_at": "zone-boundary point k = (0.5, 0, 0.5)", "least_direct_gap_eV": 5.2, "least_direct_gap_at": "Γ", "band_gap_with_spin_orbit_eV": null}, "measured": ["Measured on Gd2MoO6 (C2/c): band gap 3.28 eV (powder, absorption edge from reflection spectrum)."], "ground_state": {"method": "r²SCAN", "program": "dft", "energy_above_hull_meV_per_atom": 77, "band_gap_eV": 3.85, "magnetic_order": "antiferromagnetic"}, "notes_on_the_results": {"notes": ["The remaining notes are on the crystal's structure and ground state.", "The crystal lies 77 meV per atom above another structure of this formula, one from the Materials Project in space group C2/c."]}, "run_times": {"this_property": ["HSE06 single point with band energies (9 atoms, 75 k-points, bands at 7 k-points, spin-polarised): 31 s on 16 vCPUs (AMD EPYC)."]}}